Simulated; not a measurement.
{"formula": "Rb2CdPuS4", "space_group": "P2/m", "property": "magnetic ground state among collinear orders", "method": {"name": "r²SCAN+rVV10", "program": "dft", "known_error": "On compounds of Ce, Yb and the actinides in our tests, it told rightly whether a magnet has a net moment or is an antiferromagnet in 29 of 41, and gave moments to 30 of 43 that have no magnetic order."}, "notes": ["The moments are spins alone, and a site's is that within a sphere whose radius is about 0.4 of its atom's shortest bond.", "A label such as S1 counts that element's sites, in the structure's order.", "The values with spin–orbit coupling rest on a further run, with no atom moved and the spins started along c. All the others leave it out. A small change in an actinide's spin doesn't show that the coupling matters little.", "A partly filled 5f shell has several states in r²SCAN, and a calculation can end in one that is up to 0.1 eV per atom above the lowest, with another gap and another ranking of the magnetic orders.", "The moments on plutonium are the spins alone, without the orbital moment, which opposes the spin and is usually as large or larger. The real moments on plutonium, and their order, may be quite different, or they may vanish. With five 5f electrons plutonium's real moment is about 1 μB at most, and with six it is zero, so a larger spin here doesn't mean a larger real moment.", "r²SCAN puts the filled 5f levels of plutonium too high and the empty ones too low, so the real gap may be much wider than r²SCAN's."], "caution": "Some of these results are doubtful; see the notes after them.", "structure": {"cell": {"a": 6.853, "b": 4.077, "c": 7.982, "beta": 108}, "sites": [["Rb", "1a", 0, 0, 0], ["Rb", "1e", 0.5, 0.5, 0], ["Cd", "1f", 0, 0.5, 0.5], ["Pu", "1g", 0.5, 0, 0.5], ["S", "2m", 0.2366, 0, 0.6896], ["S", "2n", 0.2789, 0.5, 0.3044]], "relaxed_in": "r²SCAN+rVV10", "starting_structure": "a calculated one from the Alexandria database"}, "values": {"magnetic_order": "ferromagnetic", "kind_of_order_is_decided_in_this_method": false, "net_moment_μB_per_formula_unit": 4.0, "magnetisation_T": 0.22, "site_moments_μB": {"Pu": 4.05, "S1": -0.07, "S2": -0.07}, "with_spin_orbit": {"sizes_of_spin_moments_μB": {"Pu": 3.81}, "net_spin_moment_μB_per_formula_unit": 3.85}, "without_it_on_the_same_k_points": {"sizes_of_spin_moments_μB": {"Pu": 4.05}, "net_spin_moment_μB_per_formula_unit": 4.0}, "list_of_orders": [{"order": "spins opposed in none of the Pu–Pu pairs at 4.08 Å, none at 6.85 Å and all at 7.98 Å", "energy_meV_per_magnetic_atom": 0.0}, {"order": "parallel spins", "energy_meV_per_magnetic_atom": 0}, {"order": "spins opposed in none of the Pu–Pu pairs at 4.08 Å, all at 6.85 Å and none at 7.98 Å", "energy_meV_per_magnetic_atom": 1.6}, {"order": "spins opposed in none of the Pu–Pu pairs at 4.08 Å, all at 6.85 Å and all at 7.98 Å", "energy_meV_per_magnetic_atom": 1.8}, {"order": "spins opposed in all of the Pu–Pu pairs at 4.08 Å, all at 6.85 Å and all at 7.98 Å", "energy_meV_per_magnetic_atom": 5.2}]}, "ground_state": {"method": "r²SCAN+rVV10", "program": "dft", "energy_above_hull_meV_per_atom": 26}, "notes_on_the_results": {"notes": ["By their coarse meshes of k-points, the list's energies can be several meV off.", "The magnetic order is undecided, since the lowest states are too close to rank with confidence. One of them has opposed spins and no net moment, and the values are for another.", "This is the lowest state found from nine collinear starts. The list's distances and energies, per Pu, are from rougher runs with fewer k-points, on the structure relaxed from parallel spins. With the full k-points, and relaxed only where that promised a gain, the best other state lies within 0.1 meV per Pu of it. In the rougher runs, an opposed order at +3.2 meV per Pu has a gap in r²SCAN+rVV10 that is 0.30 eV wider than parallel spins'. The list leaves out further states, from +3.2 up."]}}